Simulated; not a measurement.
{"formula": "La2MgRuO6", "space_group": "R-3", "property": "infrared spectrum", "method": {"name": "r²SCAN, from the harmonic vibrations at Γ and the Born charges, with those charges from Berry phases, and with the electronic permittivity in HSE06", "program": "dft", "known_error": "In our tests of r²SCAN on 200 measured infrared and Raman lines of 41 crystals, half of the frequencies were within 1.6% and nine in ten within 7%, soft ones worst, but no intensity was compared with a measurement; none of those tests was on a magnet."}, "notes": ["In our tests HSE06's electronic permittivity was 5% below the measured one in MnO, and 7 to 25% below PBEsol+U's in four oxides.", "By symmetry, the optical modes are 4Ag + 4Eg, seen in Raman spectra alone; and 5Au + 5Eu, seen in infrared spectra alone.", "Only a few kinds of bond are examined in naming a mode's motion, so it may also stretch others.", "The lines are at their harmonic, transverse frequencies. Stability away from Γ wasn't calculated. Intensities are areas, averaged over directions and for a mole of the formula as it's written. A relative one has the largest as 100, and is null where symmetry forbids the line. Brackets give the direction of the field that is absorbed. Only the main shares of the kinetic energy are given.", "The remaining notes are on the crystal's structure and ground state.", "r²SCAN can choose the wrong magnetic order, or give one to a crystal that really has none."], "caution": "The crystal's structure or ground state is in some doubt; see the notes after the results.", "values": {"infrared_active_lines": 10, "strongest_line_cm-1": 361, "its_intensity_km_per_mol": 2193, "total_intensity_km_per_mol": 9400, "highest_polar_longitudinal_frequency_cm-1": 708, "lines": [{"frequency_cm-1": 70, "symmetry": "Eg", "relative_intensity": null, "raman_active": true, "kinetic_energy": "O 70%, La 30%"}, {"frequency_cm-1": 105, "symmetry": "Au (∥ c)", "relative_intensity": 35, "raman_active": false, "kinetic_energy": "La 43%, O 32%, Ru 23%"}, {"frequency_cm-1": 106, "symmetry": "Ag", "relative_intensity": null, "raman_active": true, "kinetic_energy": "La 98%"}, {"frequency_cm-1": 153, "symmetry": "Eu (⊥ c)", "relative_intensity": 39, "raman_active": false, "kinetic_energy": "La 38%, O 31%, Ru 28%"}, {"frequency_cm-1": 170, "symmetry": "Eg", "relative_intensity": null, "raman_active": true, "kinetic_energy": "La 70%, O 30%"}, {"frequency_cm-1": 267, "symmetry": "Eu (⊥ c)", "relative_intensity": 12, "raman_active": false, "kinetic_energy": "O 88%"}, {"frequency_cm-1": 301, "symmetry": "Au (∥ c)", "relative_intensity": 24, "raman_active": false, "kinetic_energy": "O 62%, Ru 35%"}, {"frequency_cm-1": 304, "symmetry": "Ag", "relative_intensity": null, "raman_active": true, "kinetic_energy": "O 100%"}, {"frequency_cm-1": 335, "symmetry": "Ag", "relative_intensity": null, "raman_active": true, "kinetic_energy": "O 98%"}, {"frequency_cm-1": 361, "symmetry": "Eu (⊥ c)", "relative_intensity": 100, "raman_active": false, "kinetic_energy": "Mg 47%, O 36%, Ru 17%"}, {"frequency_cm-1": 374, "symmetry": "Au (∥ c)", "relative_intensity": 10, "raman_active": false, "kinetic_energy": "Mg 88%", "motion": "stretches Mg–O"}, {"frequency_cm-1": 387, "symmetry": "Eu (⊥ c)", "relative_intensity": 77, "raman_active": false, "kinetic_energy": "Mg 42%, O 35%, Ru 23%"}, {"frequency_cm-1": 407, "symmetry": "Eg", "relative_intensity": null, "raman_active": true, "kinetic_energy": "O 100%"}, {"frequency_cm-1": 415, "symmetry": "Au (∥ c)", "relative_intensity": 3, "raman_active": false, "kinetic_energy": "O 97%"}, {"frequency_cm-1": 495, "symmetry": "Eg", "relative_intensity": null, "raman_active": true, "kinetic_energy": "O 100%", "motion": "stretches Ru–O and Mg–O"}, {"frequency_cm-1": 561, "symmetry": "Au (∥ c)", "relative_intensity": 52, "raman_active": false, "kinetic_energy": "O 87%", "motion": "stretches Ru–O and Mg–O"}, {"frequency_cm-1": 594, "symmetry": "Eu (⊥ c)", "relative_intensity": 76, "raman_active": false, "kinetic_energy": "O 91%", "motion": "stretches Ru–O and Mg–O"}, {"frequency_cm-1": 711, "symmetry": "Ag", "relative_intensity": null, "raman_active": true, "kinetic_energy": "O 100%", "motion": "stretches Ru–O and Mg–O"}]}, "structure": {"cell": {"a": 5.667, "c": 13.215}, "sites": [["La", "6c", 0, 0, 0.2521], ["Mg", "3a", 0, 0, 0], ["Ru", "3b", 0, 0, 0.5], ["O", "18f", 0.0034, 0.4265, 0.2484]], "relaxed_in": "r²SCAN", "starting_structure": "a calculated one, made by putting other elements into a structure from the Materials Project or the Crystallography Open Database and relaxing it with the learned potential PET-OMat"}, "ground_state": {"method": "r²SCAN", "program": "dft", "energy_above_hull_meV_per_atom": 7, "magnetic_order": "ferromagnetic"}, "notes_on_the_results": {"notes": ["The Born charges, as means over directions and each element's atoms, are 4.37 for La, 2.61 for Mg, 3.64 for Ru and −2.50 for O. A line's dipole needn't follow from the mean Born charges, since their principal values run from 2.75 to 4.08 for Ru and from −3.44 to −1.84 for O.", "The remaining notes are on the crystal's structure and ground state.", "The crystal lies 7 meV per atom above another structure of this formula, one from our own calculations in space group P2_1/c.", "Without a U, the gap in r²SCAN of a compound with moments on an open d shell can be several times too narrow.", "The ground state leaves out spin–orbit coupling, which is strong on Ru, and can change or remove the moments, and with them the order and any gap."]}, "run_times": {"this_property": ["r²SCAN finite-difference Γ-point phonons with their ground state (10 atoms, 7×7×7 k-mesh, spin-polarised): 2.6 min on 16 vCPUs (AMD EPYC).", "r²SCAN single point with Berry-phase polarisation (10 atoms, 7×7×7 k-mesh, spin-polarised): 14 s on 4 vCPUs (AMD EPYC).", "r²SCAN single point with Berry-phase polarisation, 10 runs (10 atoms, 7×7×7 k-mesh, spin-polarised): 20 to 36 s each on 16 vCPUs, summing to 4.7 min.", "HSE06 single point (10 atoms, 4×4×4 k-mesh, spin-polarised): 20 s on 16 vCPUs (AMD EPYC).", "HSE06 DFPT permittivity and Born charges with their ground state (10 atoms, 4×4×4 k-mesh, further k-points of its own for the field's response, spin-polarised): 1.9 min on 16 vCPUs (AMD EPYC).", "Together these used 2.5 vCPU-hours."]}}